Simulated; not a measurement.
{"formula": "FrAm(SO4)2", "space_group": "P-1", "property": "magnetic ground state among collinear orders", "method": {"name": "r²SCAN", "program": "dft", "known_error": "On compounds of Ce, Yb and the actinides in our tests, it told rightly whether a magnet has a net moment or is an antiferromagnet in 29 of 41, and gave moments to 30 of 43 that have no magnetic order."}, "notes": ["The moments are spins alone, and a site's is that within a sphere whose radius is about 0.4 of its atom's shortest bond.", "The values with spin–orbit coupling rest on a further run, with no atom moved and the spins started along c. All the others leave it out.", "Nearly all the compounds of Am and Fr from which the hull is built are copies of like elements' compounds, so a missing competing phase is likelier than usual.", "A partly filled 5f shell has several states in r²SCAN, and a calculation can end in one that is up to 0.1 eV per atom above the lowest, with another gap and another ranking of the magnetic orders. An order of the 5f electrons can distort a crystal far more here than it really does: in our tests it strained a cubic one by 3.5%. In our tests against measurement, r²SCAN bound trivalent americium too weakly, by about 0.8 eV for each Am atom, and tetravalent by 0.4. So it can make americium divalent where it really isn't.", "The moments on americium are the spins alone, without the orbital moment. In trivalent americium, the usual kind, the orbital moment cancels the spin, so americium may really have no moment.", "r²SCAN puts the filled 5f levels of americium too high and the empty ones too low, so the real gap may be much wider than r²SCAN's, as it was by 1.5 to 2 eV in our tests of three dioxides.", "The ground state's two gaps alone don't show whether spin–orbit coupling has inverted the bands.", "With spin–orbit coupling a gap in r²SCAN is usually too narrow, unless the bands are inverted, so it needn't be nearer the real one than the gap without."], "caution": "Some of these results are doubtful; see the notes after them.", "structure": {"cell": {"a": 5.227, "b": 5.317, "c": 9.126, "alpha": 90.33, "beta": 90.28, "gamma": 117.83}, "sites": [["Fr", "1a", 0, 0, 0], ["Am", "1b", 0, 0, 0.5], ["S", "2i", 0.3483, 0.6601, 0.2847], ["O", "2i", 0.123, 0.3847, 0.3432], ["O", "2i", 0.3029, 0.8943, 0.349], ["O", "2i", 0.3337, 0.6606, 0.1259], ["O", "2i", 0.3626, 0.299, 0.6652]], "relaxed_in": "r²SCAN", "starting_structure": "a guess, made by putting other elements into another crystal's structure, with its cell estimated from like compounds, by learned potentials and a fit to DFT's volumes"}, "values": {"magnetic_order": "ferromagnetic", "kind_of_order_is_decided_in_this_method": false, "net_moment_μB_per_formula_unit": 6.0, "magnetisation_T": 0.31, "site_moments_μB": {"Am": 5.45}, "with_spin_orbit": {"sizes_of_spin_moments_μB": {"Am": 5.28}, "net_spin_moment_μB_per_formula_unit": 5.85}, "without_it_on_the_same_k_points": {"sizes_of_spin_moments_μB": {"Am": 5.45}, "net_spin_moment_μB_per_formula_unit": 6.0}, "list_of_orders_from_another_structure_or_filling": [{"order": "spins opposed in none of the Am–Am pairs at 5.23 Å, none at 5.32 Å and all at 9.13 Å", "energy_meV_per_magnetic_atom": -0.2}, {"order": "parallel spins", "energy_meV_per_magnetic_atom": 0}, {"order": "spins opposed in none of the Am–Am pairs at 5.23 Å, all at 5.32 Å and none at 9.13 Å", "energy_meV_per_magnetic_atom": 0.5}, {"order": "spins opposed in all of the Am–Am pairs at 5.23 Å, all at 5.32 Å and none at 9.13 Å", "energy_meV_per_magnetic_atom": 0.8}]}, "ground_state": {"method": "r²SCAN", "program": "dft", "energy_above_hull_meV_per_atom": 0}, "notes_on_the_results": {"notes": ["By their coarse meshes of k-points, the list's energies can be several meV off.", "The runs in the list of orders had another structure, spin state or filling of the orbitals than the ground state, so their energies don't measure the coupling of its spins.", "The crystal's relaxation began in space group P-3 with 12 atoms in the primitive cell, and didn't keep that symmetry.", "The magnetic order is undecided, since the lowest states are too close to rank with confidence. One of them has opposed spins and no net moment, and the values are for another.", "This is the lowest state found from 11 collinear starts. The list's distances and energies, per Am, are from rougher runs with fewer k-points, on one structure close to the final one. With the two compared states relaxed and with the full k-points, the best other state lies within 0.1 meV per Am of it. In the rougher runs, an opposed order at +0.5 meV per Am has a gap in r²SCAN that is 0.11 eV wider than parallel spins'. The list leaves out further states, from +1.7 up.", "The starting structure's symmetry leaves electrons in a partly filled degenerate level, so strains that split it were tried too, and led to this state.", "Parallel spins gain 194 meV per Am on leaving the crystal's symmetry, under which the electrons share a degenerate level's orbitals equally. That comes from filling some of those orbitals rather than others, together with the distortion, and mostly from the filling if the atoms hardly move.", "Spin–orbit coupling, which the search of orders leaves out, splits an f shell's levels by itself, so the real crystal may gain nothing by distorting."]}}